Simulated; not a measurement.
{"formula": "Ag2MgSiSe3S", "space_group": "Cm", "property": "point defect", "of": {"defect": "Ni on Mg's site"}, "method": {"name": "HSE06 supercell at one k-point, with the atoms held where r²SCAN left them after a search in PBEsol, and corrected for its size", "program": "VASP 6.6.1, with our DFT code for the band gap and the permittivities, and pydefect 0.10.1 for the correction", "known_error": "Twelve levels of V to Ni in five semiconductors, none an oxide or halide, lay 0.2 eV too near the valence band on average and up to 0.75."}, "notes": ["Charges from +2 to −2 were calculated, in a supercell of 48 atoms whose images lie 10.8 Å apart. There, at one mean-value k-point, away from Γ, VASP relaxed 22 defect structures with PBEsol, and then, with r²SCAN, the best at each charge that the defect held. A relaxation stops, often at its first step in the second functional, once it is predicted to gain under 4 meV more in the first or 8 meV in the second, and that gain is counted. One that runs out of steps may have up to 50 meV left. The size correction (after Kumagai and Oba) uses a static permittivity of 8.3 to 8.6 by axis.", "VASP then ran HSE06 on four of the defect's structures and on the perfect cell, with the atoms held. Those are the states that were stable in r²SCAN or might become so, with any other spin that lay lowest in PBEsol but that neither of the two could hold, and the hybrid hasn't tested any other charge. The valence-band top is the perfect cell's highest level, moved by r²SCAN's step from its k-point to the true top, and the gap of 1.9 eV is HSE06's by our DFT code.", "An electron that might trap itself beside it wasn't sought. Only the nearest neighbours are listed, so longer bonds may be left out.", "The remaining notes are on the crystal's structure and ground state.", "r²SCAN puts Cu's and Ag's filled d levels too high, so such a compound's gap is typically 0.6 to 1.1 eV too narrow, and can close."], "caution": "Some of these results are doubtful; see the notes after them.", "values": {"host_band_gap_eV": 1.9, "stable_charges": [0, -1], "transition_levels": [{"charges": "0/-1", "above_valence_band_eV": 1.17, "below_conduction_band_eV": 0.73}]}, "structure": {"cell": {"a": 7.998, "b": 8.095, "c": 7.183, "beta": 123.52}, "sites": [["Ag", "4b", 0, 0.2327, 0], ["Mg", "2a", 0.4898, 0, 0.482], ["Si", "2a", 1.0006, 0, 0.4858], ["Se", "2a", 0.6573, 0, 0.2548], ["Se", "4b", 0.1082, 0.2273, 0.7121], ["S", "2a", 0.1167, 0, 0.2787]], "relaxed_in": "r²SCAN", "starting_structure": "a calculated one from the Open Quantum Materials Database"}, "ground_state": {"method": "r²SCAN", "program": "our DFT code", "energy_above_hull_meV_per_atom": 54, "magnetic_order": "none"}, "notes_on_the_results": {"notes": ["As the Fermi level rises through the gap, the defect's charge goes from 0 to −1. (0/−1) lies 1.17 eV above the valence-band top and 0.73 eV below the conduction-band bottom. No positive state was found to be stable in the gap (though the crossing (+2/0) lies only 0.39 eV inside the valence band).", "Counting from the valence-band top, the study from r²SCAN's energies, in the same gap, has (0/−1) at 1.24 eV.", "At a charge of 0, with two unpaired electrons and 84% of the atoms' spin on one Ni, it has 1 S at 2.27 Å and 3 Se at 2.42 to 2.48 Å, where Mg had 1 S at 2.49 Å and 3 Se at 2.61 Å. At a charge of −1, with one unpaired electron and 94% of the atoms' spin on one Ni, it has 1 S at 2.26 Å and 3 Se at 2.43 Å, where Mg had 1 S at 2.49 Å and 3 Se at 2.61 Å.", "In HSE06 some of the charge is in a band at a charge of +1, so that state is left out.", "At a charge of +2 at least one starting structure didn't settle, or rearranged the whole cell, and is left out. Where Ni has a partly filled d or f shell, its levels are less sure, since its structures and spins come from semilocal functionals, and a hybrid too can misplace such a shell."]}, "run_times": {"this_property": ["Our DFT code, r²SCAN single point (8 atoms, 60 k-points): 12 s on 4 vCPUs (AMD EPYC).", "Our DFT code, HSE06 single point with band energies (8 atoms, 75 k-points, bands at 1 k-point): 1.7 min on 16 vCPUs (AMD EPYC).", "Our DFT code, r²SCAN single point with band energies (8 atoms, 100 k-points, bands at 4 k-points): 18 s on 4 vCPUs (AMD EPYC).", "Our DFT code, r²SCAN DFPT Γ-point phonons, permittivity and Born charges with their ground state (8 atoms, 128 k-points, further k-points of its own for the field's response): 88 s on 16 vCPUs (AMD EPYC).", "pydefect, finite-size charge corrections, 25 runs: 2 to 5 s each on 4 vCPUs, summing to 74 s.", "Its runs, timed or not, include those on the perfect crystal, and the semilocal search for the defect's structures."]}}